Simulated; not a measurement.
{"fragment": "Si2Cl6", "formula": "Si2Cl6", "covered_by": "iPr-dad*, 1 in the cell, or 0.6 a nm²", "abbreviations": {"iPr-dad": "1,4-diisopropyl-1,4-diazabutadiene, C8H16N2"}, "face": "CoSi(100)", "about": "Part of a network of reactions for the thermal atomic layer deposition of CoSi on itself. The slab was cut from the crystal at rev-vdW-DF2's lattice (a = 4.419 Å), and is 7.5 Å thick, with its lowest 50% of atoms held and Co and Si outermost. In rev-vdW-DF2 it had the lowest surface energy, by only 1 to 3%, of 29 endings of 6 low-index faces that aren't polar, each in its smallest cell, at chemical potentials midway between those of the film's equilibria with its two neighbouring solids. In rev-vdW-DF2's tests of this slab with Cl, CO and an adatom, a finer k-mesh than the energies' moved an energy of adsorption by up to 0.008 eV (0.5%), a wider cell (where the site was the same) by 0.005 eV (0.3%), and more held layers by 0.01 eV (0.7%), where the percentages are of those energies' mean size. The clean slab has no moment in rev-vdW-DF2, but r²SCAN+rVV10 has a magnetic state that is 20 meV an atom lower, which isn't used.", "method": "Plane-wave PAW DFT in our DFT code. rev-vdW-DF2 made the structures and vibrations, from starts that learned potentials proposed, and r²SCAN+rVV10, optB88-vdW and RPBE are single points on those structures. optB88-vdW is close kin to rev-vdW-DF2, so their agreement shows little. RPBE has no dispersion, so it binds large fragments too weakly, to the slab and to each other. A star marks what is adsorbed. Energies are electronic, with no zero-point energy unless they say so. PET-MAD ran with D3 dispersion. The slab is Co64Si64, with its lowest 64 atoms held, in a cell of 1.56 nm² by 27.5 Å, with a dipole correction. Its k-mesh is 2×2 shifted for structures and 2×2 shifted for energies, which are extrapolated from a Gaussian smearing of 0.2 eV. Each energy had a search for lower electronic states. rev-vdW-DF2's also tested for a magnet, and the other methods have spin only where it found one. In a bond or a structure the slab's atoms are marked (s) and the layer's (l), and z is from the slab's highest atom under the layer alone. Atoms count as bonded within 1.22 times the sum of their covalent radii plus 0.1 Å, and hollows of different stacking aren't told apart. Wavenumbers are with the slab held still, so by the reduced mass the stretch of a bond to one of its atoms is too low, by up to about half where that atom is much the lighter. The layer is held still too, so the stretch of a heavy atom's bond to one of its light atoms can be several times too low. The layer's copies are spectators, and whatever the equation names is added to them. Every structure has that same count, which stay whole on the slab but are arranged anew, and its energy is taken against the layer alone, as its own search arranged it, which needn't be the lowest way. What is added can squeeze the spectators into the rest of a small cell, which can cost more than on a wide face at this coverage. Only a metal atom that is added, bare or in a complex, may bond to spectators, and not if one of its ligands is their like. Any other bond to one counts as another species, and so as another step. Whether such a layer would form, or last at a process's temperature, isn't tested here.", "the_layer_alone_in_rev-vdW-DF2": {"copies_by_their_bonds": {"C to 1 Co; C to 1 Co and 1 Si; N to 1 Co and 1 Si; N to 1 Si": 1}}, "known_errors": ["Against 9 binding energies of H, O and small molecules on Ru, Rh and Ir, derived from measurements, the mean absolute error was 0.33 eV (29% of the mean size) in rev-vdW-DF2, 0.49 (43%) in r²SCAN+rVV10, 0.33 (29%) in optB88-vdW and 0.29 (25%) in RPBE. In rev-vdW-DF2, all of them were too strong. RPBE's error is mostly that of NH₃ and two alkanes, which it binds too weakly or not at all. In rev-vdW-DF2, 7 differences between them of over 0.2 eV (0.61 on average) were 25% off, and 100% had the right sign. So rev-vdW-DF2 missed our pass mark (0.2 eV and 25%, with differences under 50% off and 85% right in sign). Trends between faces are barely tested. No measured case had a halogen, a precursor or a large ligand, or was on Mo or a compound.", "That check is of clean faces. Among spectators only two values were checked, water's binding among O on Ru and CO's barrier to burning among O on Rh (with 0.44 of a layer, against the measured 0.5), and the mean absolute error was 0.18 eV (20% of the mean size) in rev-vdW-DF2, 0.33 (37%) in r²SCAN+rVV10, 0.18 (21%) in optB88-vdW and 0.27 (30%) in RPBE. These are too few for a pass.", "A lower arrangement may exist. A fragment that is no step's reactant has seldom had such a start.", "Of 161 random states and tops on covered faces, a search twice as long from another seed found one lower by over 0.1 eV for 29 (18%), by 1.12 eV at most, and only a higher one for 25. It found one for 1 of the 2 that had none.", "In 14 random cases with no spin in the narrower cells, VASP's r²SCAN+rVV10 gave the saddles' heights over their two ends within 0.008 eV of this program's on average (1.0% of their mean size), and 0.04 eV at worst."], "search": "The learned potential PET-MAD relaxed 56 starts, and then 32 changes to the lowest. The starts brought the free molecule down onto the layer or into a hole in it, or took its poses from the clean face, so a lower form may lie behind a barrier. Some were set aside, as a spectator broke up (1 start). Another learned potential relaxed the lowest again. DFT relaxed 6 of the proposed structures. The given state is from one that was taken from the path of a step.", "reaction": "Si2Cl6(g) → Si2Cl6*", "its_energy_eV": {"covered": {"rev-vdW-DF2": -1.61, "r²SCAN+rVV10": -1.61, "optB88-vdW": -1.8, "RPBE": 0.41, "range": "2.21 eV, 163% of their mean size (0.19 eV without RPBE)", "signs": "differ, but only by RPBE's"}, "clean": {"rev-vdW-DF2": -1.74, "r²SCAN+rVV10": -1.86, "optB88-vdW": -1.77, "RPBE": 0.14}}, "rise_from_the_clean_face_eV": {"rev-vdW-DF2": 0.14, "r²SCAN+rVV10": 0.25, "optB88-vdW": -0.03, "RPBE": 0.27, "range": "0.30 eV, 174% of their mean size (0.28 eV without RPBE)", "signs": "too near zero to tell"}, "entrance": "PET-MAD pressed the molecule through the layer onto the slab and lifted it off in several ways, and DFT relaxed only the highest point of the lowest one or two, with the height of its centre held and springs that keep its bonds from stretching far, which can raise it. A point whose layer then moved by over 0.8 Å is passed over, so the easiest way in may be lower. It lay 6.9 Å from the slab, and at -0.14 eV against the free molecule in rev-vdW-DF2. So no clear barrier over the gas was seen, but the potential may hide one further in. The layer moved by up to 0.3 Å in that relaxation, so a point further in may lie higher.", "in_rev-vdW-DF2": {"bonded": "Si to 1 Co; Cl to 1 Co (×3)", "bonded_on_the_clean_face": "Cl to 1 Co (×3); Si to 1 Co", "bonds_to_the_slab_Å": {"Si2–Co(s)": [2.26], "Cl3–Co(s)": [2.28], "Cl4–Co(s)": [2.4], "Cl7–Co(s)": [2.43]}, "own_bonds_Å": {"Cl1–Si2": 2.13, "Si2–Cl3": 2.38, "Si2–Cl4": 2.38, "Si2–Si5": 2.43, "Si5–Cl6": 2.06, "Si5–Cl7": 2.16, "Si5–Cl8": 2.07}, "bader_charge_e": -0.78, "bader_charges_e": {"Cl1": -0.72, "Si2": 1.42, "Cl3": -0.61, "Cl4": -0.59, "Si5": 1.85, "Cl6": -0.72, "Cl7": -0.69, "Cl8": -0.73}, "work_function_eV": {"the_layer_alone": 3.91, "with_it": 4.42}, "wavenumbers_cm-1": "27 45 63 70 82 84 92 107 122 130 145 164 179 184 197 202 230 245 267 329 436 454 514 536", "moment_of_the_cell_μB": {"the_layer_alone": 0.19, "with_it": 0}, "to_the_nearest_spectators_Å": ["Cl7–H(l) 2.89"], "structure_Å": "Cl1 0.00 0.00 3.73; Si2 0.99 -1.01 2.13; Cl3 -0.84 -2.54 2.11; Cl4 2.74 0.61 2.21; Si5 2.48 -2.62 3.18; Cl6 2.84 -2.14 5.16; Cl7 4.49 -2.77 2.41; Cl8 1.84 -4.59 3.12; Co(s) 1.59 -0.01 0.20; Co(s) -1.44 -3.04 -0.02; Co(s) 4.71 -3.06 0.01; H(l) 5.65 -0.12 2.32"}, "notes": ["Some of the clean face's values are from a cell of another width."], "doubts": ["Some of these results are doubtful; see the notes after them."], "notes_on_the_results": {"doubts": ["In rev-vdW-DF2 2 of 6 starts of Si2Cl6* didn't stay as they were. The lowest of those became SiCl2SiCl3* + Cl*, 0.06 eV below the given state, which may be short-lived.", "In rev-vdW-DF2 2 of 5 starts of Si2Cl6* on the clean face didn't stay as they were. The lowest of those became SiCl2SiCl3* + Cl*, 0.03 eV above the given state, which may be short-lived.", "The layer alone has a moment, but r²SCAN+rVV10 would make the whole slab a magnet. So that method ran without spin, and its energy includes rev-vdW-DF2's change with spin, of -0.00 eV."]}, "run_times": ["a search for a fragment's layers with the learned potential PET-MAD (284 atoms): 8,229 s on 16 vCPUs (AMD EPYC).", "anneals by molecular dynamics, and relaxations with a learned potential, and not DFT (154 atoms): 117 s on one shared H100.", "relaxations with a learned potential, and not DFT, 2 runs (154 to 162 atoms): 3 s each on one shared H100.", "rev-vdW-DF2 relaxation of a slab in our DFT code, 11 runs (154 to 162 atoms): 263 to 1,755 s each on 16 vCPUs (AMD EPYC, Intel Xeon).", "rev-vdW-DF2 single point on a slab in our DFT code, with a search for lower electronic states, 7 runs (154 to 162 atoms): 72 to 3,080 s each on 16 vCPUs (AMD EPYC, Intel Xeon).", "a search for a fragment's poses with the learned potential PET-MAD (136 atoms): 1,127 s on 16 vCPUs (AMD EPYC).", "a search for a fragment's poses among spectators with the learned potential PET-MAD (162 atoms): 1,737 s on 16 vCPUs (AMD EPYC).", "r²SCAN+rVV10 single point on a slab in our DFT code, with a search for lower electronic states, 4 runs (154 to 162 atoms): 284 to 371 s each on 16 vCPUs (AMD EPYC, Intel Xeon).", "optB88-vdW single point on a slab in our DFT code, with a search for lower electronic states, 4 runs (154 to 162 atoms): 83 to 1,625 s each on 16 vCPUs (AMD EPYC, Intel Xeon).", "RPBE single point on a slab in our DFT code, with a search for lower electronic states, 4 runs (154 to 162 atoms): 76 to 1,125 s each on 16 vCPUs (AMD EPYC, Intel Xeon).", "rev-vdW-DF2 force constants of an adsorbate by finite differences in our DFT code, 2 runs (162 atoms): 1,061 to 1,540 s each on 16 vCPUs (Intel Xeon).", "rev-vdW-DF2 relaxation with a molecule's height held in our DFT code, with the learned potential PET-MAD choosing the steps, 2 runs (162 atoms): 290 to 877 s each on 16 vCPUs (Intel Xeon)."]}